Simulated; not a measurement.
{"formula": "Ba3V(BO3)3", "space_group": "R-3", "property": "orbital make-up of the electronic states", "method": {"name": "r²SCAN+U (U = 1 eV on V), with Löwdin's projections of the states", "program": "our DFT code", "known_error": "In our tests on eleven compounds of Cr to Ni, VASP's U, which acts on other orbitals than our DFT code's, gave the d states 1 to 9 points more of the valence edge, in one made the lowest empty state another band's, and moved the d states' centre up by up to 0.4 eV and the anion's p down by up to 0.6 in the five where those were compared, while another choice of orbitals often changes a share by 10 to 60% of itself."}, "notes": ["Our DFT code projects the states on free atoms' orbitals, made orthogonal by Löwdin's method, and our own script averages over energy, so counts and shares are approximate.", "A shell's centre is the mean energy of the middle 80% of its filled states, over all its element's atoms, and its marks are the means around their 10% and 90% points. Its count includes its share of the bonds, so a formally empty shell has one too.", "What a shell has below the lowest energy that is counted, as in the 2s bands of N, O and F, is left out, so its count can be short.", "Energies are from the valence-band top, and states are counted down to −12 eV, or −17 for Ba 5p. A shell may have gaps between its marks, so its centre is a mean and needn't be a level. Weight in a distant band can pull a mark far out, and the centre too.", "The U lowers the filled states of the shell that it acts on and raises the empty ones, so these figures depend on its size.", "The shares of the highest filled and the lowest empty state are means over any states that are degenerate with them. Those within 0.3 eV can differ, since a flatter band nearby can outweigh that state.", "The rest of the states lies in shells that aren't named, such as most elements' outer s, or in no orbital, as between the atoms. Most metals' empty p shells aren't projected on, so their neighbours' counts and shares take in part of that weight.", "The empty d shell of Ba is projected on for the shares, and not for the counts.", "The d shell of Ba is wide enough to take in part of the neighbours' states, so its weight in the filled states can be too high.", "These states are calculated without spin–orbit coupling, which would split Ba 5p.", "The remaining notes are on the crystal's structure and ground state.", "In our tests on oxides, the gap in r²SCAN with a U missed measured ones by 0.5 eV on average, and was about as often too wide as too narrow.", "r²SCAN+U can choose the wrong magnetic order, or give one to a crystal that really has none."], "caution": "The crystal's structure or ground state is in some doubt; see the notes after the results.", "values": {"filled_shells": {"Ba 5p": {"electrons_per_atom": 5.9, "centre_eV": -11.91, "lower_mark_eV": -12.2, "upper_mark_eV": -10.5}, "V 3d": {"electrons_per_atom": 3.1, "centre_eV": -2.1, "lower_mark_eV": -6.3, "upper_mark_eV": 0.0}, "B 2p": {"electrons_per_atom": 1.0, "centre_eV": -5.49, "lower_mark_eV": -6.4, "upper_mark_eV": -4.2}, "O 2p": {"electrons_per_atom": 5.1, "centre_eV": -3.84, "lower_mark_eV": -6.6, "upper_mark_eV": -1.9}}, "shares_within_0.3_eV_of_the_valence_band_top_percent": {"V 3d": 72, "O 2p": 24, "Ba 5d": 1, "B 2p": 1, "the rest": 2}, "shares_within_0.3_eV_of_the_conduction_band_bottom_percent": {"V 3d": 88, "O 2p": 9, "Ba 5d": 1, "B 2p": 1, "the rest": 2}, "shares_of_the_highest_filled_state_percent": {"V 3d": 68, "O 2p": 28, "Ba 5d": 2, "B 2p": 1, "the rest": 1}, "shares_of_the_lowest_empty_state_percent": {"V 3d": 91, "O 2p": 5, "Ba 5d": 1, "B 2p": 1, "the rest": 2}, "other_spins_edge_below_the_valence_band_top_eV": 1.43, "other_spins_edge_above_the_conduction_band_bottom_eV": 1.26, "top_and_bottom_have_opposite_spins": false}, "structure": {"cell": {"a": 12.641, "c": 9.233}, "sites": [["Ba", "18f", 0.0388, 0.4714, 0.3035], ["V", "3a", 0, 0, 0], ["V", "3b", 0, 0, 0.5], ["B", "18f", 0.0532, 0.1794, 0.233], ["O", "18f", 0.014, 0.258, 0.1897], ["O", "18f", 0.0286, 0.8872, 0.1379], ["O", "18f", 0.0461, 0.1503, 0.3791]], "relaxed_in": "r²SCAN+U (U = 1 eV on V)", "starting_structure": "a guess, made by putting other elements into another crystal's structure, and relaxing or resizing it with learned potentials"}, "ground_state": {"method": "r²SCAN+U", "program": "our DFT code", "energy_above_hull_meV_per_atom": 0, "magnetic_order": "ferromagnetic", "kind_of_order_is_decided_in_this_method": false}, "notes_on_the_results": {"notes": ["The highest energy at which Ba 5p holds most of the states is −11.62 eV, and the next band begins 3.65 eV above that.", "The remaining notes are on the crystal's structure and ground state.", "The magnetic order is undecided, since the lowest states are too close to rank with confidence.", "The electrons with a U may settle in several states, and this is the lowest that a search found in this cell."]}, "run_times": {"this_property": ["Our DFT code, r²SCAN+U single point with density of states, 2 runs (32 atoms, 4×4×4 k-mesh, 8×8×8 k-mesh for the density of states, spin-polarised): 1.7 to 1.9 min each on 16 vCPUs (AMD EPYC).", "Of these, the runs added for the analysis of the shells (methods run: r²SCAN+U) used 28 vCPU-minutes.", "Of these, the runs added for the analysis of the band edges (methods run: r²SCAN+U) used 31 vCPU-minutes.", "A calculation may also rest on runs that weren't added for it."]}}